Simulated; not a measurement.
{"material": "anatase TiO₂ with 1 Sc for Ti and 1 V for Ti in 16 formula units, in the lowest arrangement found, stress-free", "wanted": "its permittivity, soft modes and gap, as a capacitor's dielectric", "series": ["anatase TiO₂ with 1 M for Ti and 1 V for Ti in 16 formula units, in the lowest arrangement found, stress-free: M changes", "anatase TiO₂ with 1 Sc for Ti in 16 formula units, made neutral, in the lowest arrangement found, stress-free: what makes it neutral changes", "anatase TiO₂ with 1 Sc for Ti and 1 M for Ti in 16 formula units, in the lowest arrangement found, stress-free: M changes", "anatase TiO₂ with n times 1 Sc for Ti and 1 V for Ti, in the lowest arrangement found, stress-free: the share changes"], "method": "Plane-wave PAW DFT in VASP 6.6.1 (a patched build, r10), at 0 K and without spin, in a neutral periodic cell, Ti₁₄ScVO₃₂. It has a cutoff of 600 eV, mostly the GW potentials, a correction for Pulay stress, and 4 k-points, moved a quarter of a step off Γ. The learned potential PET-MAD relaxed all 5 distinct arrangements of the added and missing atoms. It then searched for distortions from 184 shaken starts, and PBEsol relaxed its lowest 6 minima and went on from the lowest. The arrangements had two searches, of which the second and longer favoured symmetric ones, and replaced the first only if PBEsol put it 3 meV per formula unit lower. Each functional relaxed the atoms and the lattice itself, and went on downhill wherever a vibration at Γ was unstable, alone or with a strain, whose stiffness was taken from the learned potential. So only distortions with this cell's period were tried. Force constants are by central differences: along all 141 directions in PBEsol, and along the soft and polar ones (25 in r²SCAN+rVV10 and 25 in the LDA) in the others, with PBEsol's between the rest. Optical permittivities and Born charges are by perturbation theory, which VASP doesn't have for meta-GGAs. So each permittivity that is labelled r²SCAN+rVV10 has that functional's structure and forces, but PBEsol's optical part and Born charges on that structure. For fields of 1 MV/cm, the atoms are relaxed at fixed strain under the field's forces on their zero-field Born charges, with the symmetry that the field leaves. Gaps are on a finer mesh through Γ. A hybrid's is for the r²SCAN+rVV10 structure, as PBEsol's gap there plus the hybrid's change from it on a coarse mesh. The dielectric-dependent hybrid is PBE0 with its share of exact exchange set to 1 over PBEsol's mean optical permittivity there.", "definitions": "Permittivities are relative and at fixed strain, for one domain with classical ions at 0 K, and have no part from moving walls, hopping defects or carriers. a, b and c are the conventional axes of the ideal anatase structure, as this cell deforms them. Where it shears them, values along a, b and c are along the three perpendicular directions that lie nearest to them. A mean is a third of the trace. A numerical range is for every force constant being 0.1 eV/Å² stiffer or softer, and a permittivity is given as over a value where a direction that carries a dipole is too flat to resolve. The permittivity between two fields is the change in electric displacement over the change in field, each applied to the relaxed cell. An axis's soft mode is the lowest transverse vibration that gives at least a tenth of the ions' permittivity along it, or else the one that gives most. Where several give about a tenth, a slight change in the forces can change which that is. A negative frequency is an imaginary one. A polar distortion is one that allows a polarisation which the ions on their ideal sites wouldn't, and may be only a dopant's off-centring. Shifts are from the nearest ideal sites, less the anions' mean shift. Their polarisation has no part from the electrons, and includes that of the atoms that move around a dopant or vacancy, which isn't ferroelectricity. Space groups hold within 0.012 Å, and coordinations are Hoppe's effective ones. A cell's framework is the bonds of the cations on Ti's sites, up to 1.3 times each one's mean length. The cell counts as its phase while it keeps most of the ideal framework's bonds, gains few others, and keeps roughly its shape, so it may be tilted, distorted, or rebuilt around a dopant.", "known_errors": ["Against measurements, where the first method is judged by marks that were set beforehand. In these checks alone, a cell with any polar distortion counts as having a 1/ε of 0, since none of the measured crystals is ferroelectric.", "1/ε of rutile, anatase, SnO₂ and GeO₂ at room temperature, in r²SCAN+rVV10, PBEsol and the LDA: 7 values are off by a mean 27%, 31% and 21%, or with signs −23%, −31% and −19% (mark 20%). That misses.", "1/ε of rutile, titanates and BaZrO₃ under 50 K, in r²SCAN+rVV10, PBEsol and the LDA: 6 values are off by a mean 32%, 49% and 31%, or with signs −27%, −49% and −2.7% (mark 20%). That misses.", "1/ε between undoped oxides or their axes, in r²SCAN+rVV10, PBEsol and the LDA: 20 changes are off by 23%, 24% and 26% of their mean size (mark 50%); the sign is right in 20, 20 and 20 of 20 (mark 80%). That passes. Scored again afterwards, with each polar cell's own permittivity: 20 changes are off by 24%, 26% and 26% of their mean size; the sign is right in 20, 19 and 20 of 20.", "1/ε with doping or alloying, in rutile, perovskites and MgO, where Al in rutile has only a sign, in r²SCAN+rVV10, PBEsol and the LDA: 7 changes are off by 132%, 122% and 136% of their mean size (mark 50%); the sign is right in 8, 5 and 7 of 10 (mark 80%). That misses. Scored again afterwards, with each polar cell's own permittivity: 7 changes are off by 62%, 72% and 63% of their mean size; the sign is right in 8, 6 and 7 of 10.", "SrTiO₃'s permittivity between ±1 MV/cm at room temperature, from a fit that is probably extrapolated, and which of two directions in rutile a field lowers more, in r²SCAN+rVV10, PBEsol and the LDA: 1 value is off by 39%, 54% and 17%, or with signs 39%, 54% and 17% (mark 30%); the sign is right in 1, 1 and 1 of 1 (mark 100%). That misses.", "Undoped oxides' soft modes at room temperature, in r²SCAN+rVV10, PBEsol and the LDA: 11 values are off by a mean 17%, 27% and 15%, or with signs −14%, −27% and −9% (mark 15%). That misses.", "Undoped oxides' lattice constants at room temperature, in r²SCAN+rVV10, PBEsol and the LDA: 12 values are off by a mean 0.2%, 0.3% and 1.2%, or with signs −0.2%, −0.3% and −1.2% (mark 0.5%). That passes.", "Undoped oxides' optical permittivity, which for the first method is PBEsol's on its structure, in r²SCAN+rVV10, PBEsol and the LDA: 7 values are off by a mean 15%, 16% and 15%, or with signs 15%, 16% and 15% (mark 10%). That misses.", "Undoped oxides' gaps, mostly optical ones, in HSE06, the dielectric-dependent hybrid, r²SCAN+rVV10, PBEsol and the LDA: 18 values are off by a mean 8%, 6%, 29%, 42% and 40%, or with signs −2.6%, 3.0%, −29%, −42% and −40% (mark 10%); 11 changes are off by 38%, 20%, 38%, 48% and 43% of their mean size (mark 50%); the sign is right in 10, 11, 10, 9 and 10 of 11 (mark 80%). That passes.", "A ferroelectric cell's permittivity is that of one frozen domain. So a dopant or strain that makes it more polar can lower it here, and yet raise it at room temperature, by bringing the Curie point nearer. No such permittivity has a check against measurements.", "A finer k-mesh moved a soft mode's force constant by up to 0.1 eV/Å² in rutile, anatase and SrTiO₃, which is about 3% of a permittivity of 100, and 30% of one of 1,000. Equivalent axes can differ by as much. Four cases were repeated whole on finer meshes, which moved their gaps by under 1%.", "In the first 63 repeats in Quantum ESPRESSO, with other potentials, PBEsol's 1/ε differed by a median 3%. Soft crystals differed more: KTaO₃'s permittivity was about 330 here and 2,500 there, and BaO's 109 and 75.", "A doped cell is one arrangement, and not an average over them. So the arrangement, and the cell's shape, can decide the sign of a change, and of a trend with the share.", "The learned potential slightly favours polar forms. Of the first 135 cells that were searched again from another seed, two ended lower, by 1 and 4 meV per formula unit. "], "doubts": ["Some of these results are doubtful; see the notes after them."], "static_permittivity_along_a_b_c": {"r²SCAN+rVV10": [60.0, 52.2, 29.0], "PBEsol": [68.4, 57.4, 30.8], "LDA": [54.4, 48.0, 28.6]}, "mean_static_permittivity": {"r²SCAN+rVV10": 47.0, "PBEsol": 52.2, "LDA": 43.7}, "principal_static_permittivities": {"r²SCAN+rVV10": [27.5, 52.6, 61.0], "PBEsol": [29.4, 57.9, 69.2], "LDA": [27.2, 48.0, 55.7]}, "optical_permittivity_along_a_b_c": {"PBEsol on the r²SCAN+rVV10 structure": [6.74, 6.58, 6.23], "PBEsol": [6.73, 6.57, 6.22], "LDA": [6.82, 6.66, 6.25]}, "along a (the most polarisable axis in PBEsol)": {"static_permittivity's_numerical_range": {"r²SCAN+rVV10": [58.6, 61.4], "PBEsol": [66.4, 70.8], "LDA": [53.5, 55.3]}, "permittivity_between_fields_of_±1_MV_per_cm": {"r²SCAN+rVV10": 58.1, "PBEsol": 63.9, "LDA": 54.2}, "polarisation_gained_in_each_field_uC_per_cm2": {"r²SCAN+rVV10": [5.05, 5.07], "PBEsol": [5.58, 5.55], "LDA": [4.61, 4.82]}, "energy_stored_in_each_field_J_per_cm3": {"r²SCAN+rVV10": [2.47, 2.49], "PBEsol": [2.69, 2.69], "LDA": [2.28, 2.42]}}, "soft_mode_along_a_b_c_per_cm": {"r²SCAN+rVV10": [258, 243, 334], "PBEsol": [244, 233, 312], "LDA": [254, 252, 340]}, "its_share_of_the_ions'_permittivity": {"r²SCAN+rVV10": [0.39, 0.15, 0.4], "PBEsol": [0.12, 0.13, 0.13], "LDA": [0.37, 0.34, 0.31]}, "the_cell's_lowest_and_highest_optical_vibration_per_cm": {"PBEsol": [62, 876]}, "gap_eV": {"r²SCAN+rVV10": 2.32, "PBEsol": 2.02, "LDA": 1.95, "HSE06": 3.44, "dielectric-dependent hybrid": 3.33}, "dielectric-dependent_hybrid's_share_of_exact_exchange": 0.153, "space_group": {"r²SCAN+rVV10": "P1, with a polar distortion", "PBEsol": "P1, with a polar distortion", "LDA": "P1, with a polar distortion"}, "a_b_c_A": {"r²SCAN+rVV10": [3.782, 3.796, 9.522], "PBEsol": [3.778, 3.792, 9.543], "LDA": [3.748, 3.761, 9.456]}, "angles_deg": {"r²SCAN+rVV10": [90.4, 89.8, 90.0], "PBEsol": [90.3, 89.9, 90.0], "LDA": [90.4, 89.8, 90.0]}, "volume_per_formula_unit_A3": {"r²SCAN+rVV10": 34.18, "PBEsol": 34.17, "LDA": 33.32}, "mean_polar_shift_of_Ti_along_a_b_c_A": {"r²SCAN+rVV10": [0.007, 0.003, -0.001], "PBEsol": [0.007, 0.004, -0.001], "LDA": [0.006, 0.004, -0.001]}, "polarisation_of_the_ions'_shifts_by_formal_charges_uC_per_cm2": {"r²SCAN+rVV10": 4.5, "PBEsol": 4.6, "LDA": 4.4}, "what_explains_them_in_r²SCAN+rVV10": {"by_element": {"Ti": {"mean_bond_A": 1.944, "shortest_bond_A": 1.787, "coordination": 5.9, "largest_shift_A": 0.22, "mean_PBEsol_born_charge_along_a_b_c_e": [6.45, 6.32, 5.68]}, "V": {"mean_bond_A": 1.821, "shortest_bond_A": 1.697, "coordination": 5.1, "largest_shift_A": 0.23, "mean_PBEsol_born_charge_along_a_b_c_e": [6.66, 6.11, 6.12]}, "Sc": {"mean_bond_A": 2.051, "shortest_bond_A": 2.002, "coordination": 5.8, "largest_shift_A": 0.03, "mean_PBEsol_born_charge_along_a_b_c_e": [4.71, 4.19, 4.19]}, "O": {"largest_shift_A": 0.22, "mean_PBEsol_born_charge_along_a_b_c_e": [-3.18, -3.09, -2.81]}}, "framework's_bonds": {"ideal": 96, "lost": 0, "new": 0}, "valence_edge": {"over_the_mean_potential_at_the_oxygen_cores_eV": 122.36, "elements'_shares": {"O": 0.98}}, "conduction_edge": {"over_the_mean_potential_at_the_oxygen_cores_eV": 124.69, "elements'_shares": {"V": 0.53, "Ti": 0.32, "O": 0.14}}}, "changes": {"from": "anatase TiO₂, stress-free", "1000 over the mean static permittivity": {"r²SCAN+rVV10": 0.3, "PBEsol": -0.1, "LDA": 0.5, "methods_agree_on_the_sign": "too close to tell"}, "the permittivity between fields of ±1 MV/cm along the most polarisable axis": {"r²SCAN+rVV10": 0.8, "PBEsol": 1.3, "LDA": 1.1, "methods_agree_on_the_sign": "too close to tell"}, "the gap, in eV": {"r²SCAN+rVV10": -0.23, "PBEsol": -0.12, "LDA": -0.16, "HSE06": -0.25, "dielectric-dependent hybrid": -0.17, "methods_agree_on_the_sign": "yes"}}, "r²SCAN+rVV10_structure": {"cell_A": [[7.564, 0.002, 0.011], [0.002, 7.592, -0.025], [0.014, -0.032, 9.522]], "fractional_positions": {"Ti": "0.9978 0.9994 0.0008; 0.2482 0.2442 0.4992; 0.0168 0.2537 0.2455; 0.2493 0.9984 0.7490; 0.9978 0.5001 0.9956; 0.2483 0.7438 0.5003; 0.0004 0.7514 0.2490; 0.2491 0.4985 0.7471; 0.4972 0.9977 0.0040; 0.7514 0.2433 0.5033; 0.7492 0.9966 0.7501; 0.7505 0.7433 0.4996; 0.4999 0.7767 0.2573; 0.7482 0.4997 0.7479", "V": "0.5175 0.2730 0.2529", "Sc": "0.4971 0.5020 0.9988", "O": "0.0000 0.0010 0.2080; 0.2500 0.2470 0.7046; 0.9988 0.2458 0.4524; 0.2495 0.0013 0.9588; 0.2479 0.9981 0.5407; 0.0017 0.2493 0.0408; 0.2549 0.2523 0.2888; 0.9990 0.9993 0.7922; 0.9994 0.5006 0.2063; 0.2486 0.7497 0.7067; 0.9995 0.7481 0.4580; 0.2398 0.4988 0.9501; 0.2489 0.4962 0.5369; 0.9977 0.7505 0.0413; 0.2492 0.7491 0.2922; 0.9986 0.4983 0.7825; 0.4988 0.0077 0.2225; 0.7489 0.2468 0.7046; 0.5015 0.2443 0.4526; 0.7478 0.0030 0.9590; 0.7511 0.9973 0.5413; 0.4995 0.2436 0.0618; 0.7452 0.2517 0.2852; 0.4991 0.9999 0.7954; 0.5020 0.4940 0.2303; 0.7495 0.7496 0.7076; 0.4994 0.7526 0.4631; 0.7562 0.4965 0.9506; 0.7500 0.4965 0.5373; 0.4994 0.7602 0.0550; 0.7504 0.7504 0.2927; 0.4988 0.4986 0.7802"}}, "notes_on_the_results": {"doubts": ["In r²SCAN+rVV10, PBEsol and the LDA the cell is polar, so its permittivity may be a frozen ferroelectric's, and far from that at room temperature."]}, "run_times": ["a search with the learned potential PET-MAD (48 atoms): 186 s on 16 vCPUs (Intel Xeon).", "a search with the learned potential PET-MAD (48 atoms): 204 s on 32 vCPUs (Intel Xeon).", "PBEsol relaxation in VASP, 7 runs (48 atoms): 267 to 444 s each on 32 vCPUs (AMD EPYC, Intel Xeon).", "PBEsol forces on displaced atoms in VASP, 11 runs (48 atoms): 1,630 to 3,169 s each on 32 vCPUs (AMD EPYC, Intel Xeon).", "r²SCAN+rVV10 relaxation in VASP, 2 runs (48 atoms): 607 to 1,430 s each on 32 vCPUs (AMD EPYC).", "PBEsol permittivity and Born charges by perturbation theory in VASP, 2 runs (48 atoms): 1,425 to 1,858 s each on 32 vCPUs (AMD EPYC).", "r²SCAN+rVV10 forces on displaced atoms in VASP, 9 runs (48 atoms): 788 to 2,467 s each on 32 vCPUs (AMD EPYC, Intel Xeon).", "r²SCAN+rVV10 relaxation under constant forces in VASP, 3 runs (48 atoms): 441 to 1,525 s each on 32 vCPUs (AMD EPYC, Intel Xeon).", "r²SCAN+rVV10 levels on a fine mesh in VASP (48 atoms): 1,738 s on 32 vCPUs (AMD EPYC).", "PBEsol relaxation under constant forces in VASP, 2 runs (48 atoms): 365 to 488 s each on 32 vCPUs (AMD EPYC).", "PBEsol levels on a fine mesh in VASP, 2 runs (48 atoms): 1,008 to 1,352 s each on 32 vCPUs (AMD EPYC).", "LDA relaxation in VASP (48 atoms): 460 s on 32 vCPUs (AMD EPYC).", "LDA forces on displaced atoms in VASP, 5 runs (48 atoms): 227 to 1,828 s each on 32 vCPUs (AMD EPYC).", "LDA permittivity and Born charges by perturbation theory in VASP (48 atoms): 1,259 s on 32 vCPUs (AMD EPYC).", "LDA relaxation under constant forces in VASP, 2 runs (48 atoms): 362 to 381 s each on 32 vCPUs (AMD EPYC).", "LDA levels on a fine mesh in VASP (48 atoms): 922 s on 32 vCPUs (Intel Xeon).", "HSE06 single point in VASP (48 atoms): 1,583 s on 32 vCPUs (Intel Xeon).", "dielectric-dependent hybrid single point in VASP (48 atoms): 1,372 s on 32 vCPUs (Intel Xeon)."]}